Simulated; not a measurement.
{"formula": "MnNb3(PO4)6", "space_group": "P1", "property": "band gap and magnetic moments under pressure", "method": {"name": "r²SCAN+U (U = 1.7 eV on Mn), from cells of slightly less and more volume with the shape and atoms relaxed, at 0 K", "program": "dft", "known_error": "In our tests of r²SCAN on nine mostly stiff crystals without moments, the gap's dE/d ln V was on average 1.0 eV from the measured one and its dE/dP 7 meV per GPa, though a soft crystal's error per GPa can be many times that, and those tests say nothing of a magnet's slopes."}, "notes": ["The remaining notes are on the crystal's structure and ground state.", "In our tests on oxides, the gap in r²SCAN with a U missed measured ones by 0.5 eV on average, and was about as often too wide as too narrow.", "r²SCAN+U can choose the wrong magnetic order, or give one to a crystal that really has none.", "With a U, an order of the d orbitals can distort a crystal far more than it really does."], "caution": "Some of these results are doubtful; see the notes after them.", "structure": {"cell": {"a": 8.58, "b": 8.626, "c": 8.874, "alpha": 90.77, "beta": 118.07, "gamma": 119.61}, "sites": [["Mn", "1a", 0, 0, 0], ["Nb", "1a", 0.4242, 0.7113, 0.1406], ["Nb", "1a", 0.4297, 0.2137, 0.6488], ["Nb", "1a", 0.9934, 0.4965, 0.4933], ["P", "1a", 0.2044, 0.8231, 0.3159], ["P", "1a", 0.2052, 0.89, 0.8239], ["P", "1a", 0.488, 0.3802, 0.3121], ["P", "1a", 0.4962, 0.6112, 0.8166], ["P", "1a", 0.9314, 0.1048, 0.309], ["P", "1a", 0.9306, 0.3211, 0.8225], ["O", "1a", 0.0431, 0.8922, 0.847], ["O", "1a", 0.0477, 0.841, 0.1594], ["O", "1a", 0.0811, 0.6387, 0.3489], ["O", "1a", 0.0855, 0.729, 0.6525], ["O", "1a", 0.1148, 0.5042, 0.9843], ["O", "1a", 0.1264, 0.1361, 0.4817], ["O", "1a", 0.285, 0.5591, 0.6463], ["O", "1a", 0.3187, 0.2072, 0.1517], ["O", "1a", 0.3443, 0.0738, 0.7972], ["O", "1a", 0.3451, 0.9858, 0.4925], ["O", "1a", 0.3604, 0.864, 0.9841], ["O", "1a", 0.3639, 0.8117, 0.2875], ["O", "1a", 0.4682, 0.6111, 0.9764], ["O", "1a", 0.4705, 0.55, 0.2837], ["O", "1a", 0.4941, 0.3523, 0.4853], ["O", "1a", 0.5109, 0.4418, 0.7918], ["O", "1a", 0.6808, 0.7918, 0.8428], ["O", "1a", 0.7093, 0.4441, 0.349], ["O", "1a", 0.7195, 0.2787, 0.7965], ["O", "1a", 0.73, 0.9197, 0.2748], ["O", "1a", 0.9067, 0.2647, 0.3438], ["O", "1a", 0.921, 0.365, 0.6512], ["O", "1a", 0.9516, 0.1076, 0.1487], ["O", "1a", 0.952, 0.1609, 0.8419]], "relaxed_in": "r²SCAN+U (U = 1.7 eV on Mn)", "starting_structure": "a calculated one from the Materials Project"}, "values": {"gap_slope_with_pressure_meV_per_GPa": -7.4, "gap_slope_with_log_volume_eV": 0.46, "least_direct_gap_slope_with_log_volume_eV": 0.38, "log_moment_slope_with_log_volume": 0.0, "hydrostatic_bulk_modulus_GPa": 61.8}, "ground_state": {"method": "r²SCAN+U", "program": "dft", "energy_above_hull_meV_per_atom": 0, "band_gap_eV": 1.39, "magnetic_order": "ferromagnetic", "kind_of_order_is_decided_in_this_method": false}, "notes_on_the_results": {"notes": ["With 2% less and more volume (steps of 0.02 in ln V), and the shape and atoms relaxed, in the same magnetic order, the pressure changes by +1.14 and −1.33 GPa, which is a bulk modulus of 61.8 GPa. Each 1% of volume changes a by 0.19%, b by 0.27% and c by 0.50%, and the angles too.", "The r²SCAN+U gap changes by −8 meV when squeezed and by +10 meV when stretched, so dE/d ln V is 0.46 eV and dE/dP is −7.4 meV per GPa.", "The least direct gap changes by −9 meV when squeezed and by +6 meV when stretched, so its dE/d ln V is 0.38 eV and its dE/dP is −6.2 meV per GPa.", "The integral of the spin density's size, which is 0.12 μB per atom, changes by +0.03% when squeezed and by +0.02% when stretched, so d ln m/d ln V is 0.00. The net moment doesn't change.", "A slope of under 1 eV in the volume is within the method's error, so even its sign is unsure.", "The remaining notes are on the crystal's structure and ground state.", "The crystal's relaxation began in space group R3 with 34 atoms in the primitive cell, and didn't keep that symmetry.", "The magnetic order is undecided, since the lowest states are too close to rank with confidence. The spins lie 8.6 Å or more apart and hardly couple, so they would be paramagnetic at all but the lowest temperatures.", "The gap depends on the order: in r²SCAN+U and on the same k-points, another state, with opposed spins and no net moment, has a gap that is 0.09 eV wider."]}, "run_times": {"this_property": ["r²SCAN+U relaxation in a fixed cell, 11 runs (34 atoms, 108 k-points, spin-polarised): from 2.1 min (1 step) to 11 min (8 steps) on 16 vCPUs (AMD EPYC), summing to 81 min.", "r²SCAN+U single point with band energies, 3 runs (34 atoms, 108 k-points, bands at 50 k-points, spin-polarised): 72 s to 2.0 min each on 16 vCPUs (AMD EPYC), summing to 4.5 min.", "Together these used 23 vCPU-hours."]}}